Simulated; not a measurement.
{"material": "Immm Nb₃B₄(001) on R-3m PdCoO₂(01-15)", "family": "joints between two conductors", "design": {"substrate": "PdCoO2", "film": "Nb3B4", "fit": 1}, "method": "One abrupt interface between two stoichiometric slabs in vacuum, at 0 K, with the film strained to the substrate. Indices are on the axes of each space group's standard setting. Each crystal was relaxed beforehand in r²SCAN+rVV10 in VASP. The learned potential PET-MAD ranked its faces and endings, and with D3 chose the arrangement, and but for magnetic metals and some other magnets set the film's thinning and inner displacements and each slab's far face, which DFT holds as they are. r²SCAN+rVV10 in our DFT code (PAW, 480 eV, dipole correction) relaxed up to 6 Å on each side of the interface, and the same atoms of each slab alone, for up to three pairs of endings. The values are those of the pair with the highest work of separation less the cost of its two cuts, which is the potential's less what the bare slabs gain in DFT.", "check_against_measurements": {"summary": "The works were compared with published values for 30 pairs. The 6 pairs of solid elements, whose values rest on estimated surface energies, were 0.27 J/m² off (root mean square), but the 24 of a metal on a carbide, nitride or boride, mostly measured as liquid drops and then raised by 28% (the median by which the solid metals' calculated surface energies exceed their liquids' measured surface tensions), were 1.3 J/m² too high on average, and their differences hardly beat predicting none (1.15 against 1.26 J/m²). The work functions of 41 faces, nearly all of elements, were 0.31 eV off, and 0.11 eV too low on average. Works between other compounds, and the distance, are unchecked. About a fifth of the library was added after this comparison: most of its magnets, ordered alloys and semimetals, every crystal of over 24 atoms, and those with Pr, Nd or a noble gas.", "properties": {"work of separation": {"bar": "missed, with an error in a change of 1.18 J/m², against a bar of 0.45 and 1.44 for predicting no change", "least_change_taken_as_resolved": "1.45 J/m²"}, "contact potential": {"bar": "missed, with an error in a change of 0.41 eV, against a bar of 0.30 and 0.82 for predicting no change", "least_change_taken_as_resolved": "0.45 eV"}}}, "warnings": ["Nothing tests how far the two crystals would react in time, or whether this interface could be grown. Other faces, endings or oxygen contents can give very different values."], "substrate": {"formula": "PdCoO2", "space_group": "R-3m", "lattice_lengths_A": [2.817, 2.817, 17.74], "face": "(01-15)", "cells_in_the_ending": 1, "outer_planes_before_relaxing": "Pd, CoO₂ at 1.0 Å, Pd at 2.0 Å, CoO₂ at 3.0 Å", "on_the_relaxed_bare_face": "each element's outermost atom lies at a depth of 0.0 Å for Pd, 0.7 Å for O and 0.9 Å for Co", "bare_work_function_eV": 4.31}, "film": {"formula": "Nb3B4", "space_group": "Immm", "lattice_lengths_A": [3.141, 3.298, 14.069], "face": "(001)", "cells_in_the_ending": 1, "outer_planes_before_relaxing": "Nb, B at 0.7 Å, B at 1.7 Å, Nb at 2.6 Å", "on_the_relaxed_bare_face": "each element's outermost atom lies at a depth of 0.0 Å for Nb and 0.7 Å for B", "note": "The lattice lengths are the unstrained crystal's, and the bare levels the strained film's.", "bare_work_function_eV": 4.22}, "fit": "8 cells of Nb₃B₄(001) on 4 of PdCoO₂(01-15), with [120] along [12-3-1], in 80.9 Å² and 208 atoms; the film is strained by +0.5% and −3.0% in the plane and +0.6% along its normal", "values": {"work_of_separation_J_per_m2": 4.09, "shortest_distance_across_A": 2.13, "contact_potential_eV": -0.09}, "standard_errors": {}, "definitions": {"work_of_separation_J_per_m2": "The energy to part the interface into two relaxed slabs, with the film still strained.", "shortest_distance_across_A": "The shortest distance between an atom of the substrate and one of the film.", "contact_potential_eV": "The film's work function less the substrate's, on the bare faces that join."}, "search": ["the learned potential PET-MAD, with D3's dispersion, relaxed 32 placings of 2 pairs of endings, and has a work of separation of 4.09 J/m² for this one", "PdCoO₂ ends, before relaxing and in one cell of its face, in Pd, CoO₂ at 1.0 Å, Pd at 2.0 Å, CoO₂ at 3.0 Å", "Nb₃B₄ ends, before relaxing and in one cell of its face, in Nb, B at 0.7 Å, B at 1.7 Å, Nb at 2.6 Å"], "other_endings": ["in the same DFT with PdCoO₂ ending in CoO₂, Pd at 1.1 Å, CoO₂ at 2.1 Å, which ranks 0.21 J/m² behind: contact potential −1.53 eV and work of separation 3.88 J/m², with a bare work function of 5.75 eV for PdCoO₂ and Nb–O nearest across (its joined cell's furthest atom, of Nb, moved 0.26 Å)"], "bonding": "shortest distance across 2.13 Å (Nb–O, the film's atom first); contacts within 1.17 times their covalent radii and 0.7 Å of both atoms' shortest: Nb–O 8.7 per nm² at 2.13–2.49 Å, B–Pd 3.7 per nm² at 2.15–2.30 Å, Nb–Pd 16.1 per nm² at 2.37–2.91 Å, Nb–Co 7.4 per nm² at 2.38–2.82 Å", "structure": {"cell_A": [[1.409, 7.176, 0.0], [-11.268, 0.0, 0.0], [0.0, 0.0, 38.4]], "symbols": "O Co O Pd O Co O Pd O Co O Pd O Co O Pd O Co O Pd O Co O Pd O Co O Pd O Co O Pd O Co O Pd O Co O Pd O Co O Pd O Co O Pd O Co O Pd O Co O Pd O Co O Pd O Co O Pd O Co O Pd O Co O Pd O Co O Pd O Co O Pd O Co O Pd O Co O Pd O Co O Pd O Co O Pd Nb B B Nb B B Nb Nb B B Nb B B Nb Nb B B Nb B B Nb Nb B B Nb B B Nb Nb B B Nb B B Nb Nb B B Nb B B Nb Nb B B Nb B B Nb Nb B B Nb B B Nb Nb B B Nb B B Nb Nb B B Nb B B Nb Nb B B Nb B B Nb Nb B B Nb B B Nb Nb B B Nb B B Nb Nb B B Nb B B Nb Nb B B Nb B B Nb Nb B B Nb B B Nb", "substrate_atoms": 96, "positions_from_the_learned_potential_A": [[-7.04, 4.76, 6.8], [-8.45, 5.93, 7.02], [-7.04, 7.17, 7.05], [-7.04, 3.2, 7.97], [-8.45, 6.18, 8.83], [-8.45, 0.24, 8.91], [-7.04, 1.49, 9.04], [-8.45, 4.53, 9.95], [-8.45, 0.39, 10.81], [-7.04, 1.63, 10.93], [-8.45, 2.88, 11.07], [-7.04, 5.93, 11.94], [-7.04, 1.77, 12.83], [-8.44, 3.03, 12.96], [-7.03, 4.29, 13.12], [-7.01, 0.12, 13.96], [-8.45, 3.17, 14.84], [-7.05, 4.44, 15.0], [-8.42, 5.72, 15.05], [-8.37, 1.39, 15.9], [-7.13, 4.61, 17.0], [-8.48, 5.95, 17.08], [-6.98, 7.09, 17.37], [-7.34, 2.64, 17.93], [-4.23, 4.76, 6.8], [-5.64, 5.93, 7.02], [-4.23, 7.17, 7.05], [-4.23, 3.2, 7.97], [-5.63, 6.18, 8.83], [-5.64, 0.24, 8.91], [-4.23, 1.49, 9.04], [-5.63, 4.53, 9.95], [-5.63, 0.39, 10.81], [-4.23, 1.63, 10.93], [-5.63, 2.88, 11.07], [-4.23, 5.93, 11.94], [-4.23, 1.79, 12.82], [-5.64, 3.02, 12.98], [-4.24, 4.28, 13.09], [-4.24, 0.14, 13.95], [-5.63, 3.16, 14.91], [-4.24, 4.45, 14.97], [-5.64, 5.69, 15.13], [-5.57, 1.55, 16.23], [-4.22, 4.66, 16.81], [-5.66, 5.8, 17.14], [-4.32, 7.03, 17.58], [-3.28, 3.23, 17.95], [-1.41, 4.76, 6.8], [-2.82, 5.93, 7.02], [-1.41, 7.17, 7.05], [-1.41, 3.2, 7.97], [-2.82, 6.18, 8.83], [-2.82, 0.24, 8.91], [-1.41, 1.49, 9.04], [-2.82, 4.53, 9.95], [-2.82, 0.39, 10.81], [-1.41, 1.63, 10.93], [-2.82, 2.88, 11.07], [-1.41, 5.93, 11.94], [-1.42, 1.8, 12.81], [-2.83, 3.03, 12.96], [-1.42, 4.29, 13.1], [-1.46, 0.13, 13.89], [-2.82, 3.17, 14.85], [-1.42, 4.44, 14.98], [-2.82, 5.69, 15.06], [-2.83, 1.5, 16.0], [-1.41, 4.64, 16.99], [-2.83, 5.91, 17.06], [-2.91, 0.01, 17.42], [-0.86, 1.83, 18.08], [-9.86, 4.76, 6.8], [-0.0, 5.93, 7.02], [-9.86, 7.17, 7.05], [-9.86, 3.2, 7.97], [-0.0, 6.18, 8.83], [-0.0, 0.24, 8.91], [-9.86, 1.49, 9.04], [-0.0, 4.53, 9.95], [0.0, 0.39, 10.81], [-9.86, 1.63, 10.93], [0.0, 2.88, 11.07], [-9.86, 5.93, 11.94], [-9.85, 1.79, 12.81], [-0.0, 3.05, 12.94], [-9.85, 4.28, 13.06], [-9.82, 0.12, 13.87], [0.0, 3.2, 14.8], [-9.86, 4.51, 14.92], [-0.05, 5.72, 15.04], [-0.0, 1.4, 15.7], [-9.89, 4.85, 16.76], [-0.06, 5.92, 17.08], [1.36, 7.12, 17.24], [-9.93, 2.94, 17.25], [-3.14, 3.45, 31.6], [-3.4, 5.69, 30.88], [-2.17, 4.79, 29.94], [-4.37, 4.34, 29.03], [-4.63, 6.59, 28.12], [-5.34, 3.0, 27.17], [-5.6, 5.24, 26.44], [-3.4, 5.69, 24.59], [-3.13, 3.45, 23.86], [-4.36, 4.34, 22.91], [-4.09, 2.11, 21.99], [-4.36, 4.34, 21.08], [-5.61, 5.22, 20.2], [-5.3, 2.96, 19.46], [-5.6, 5.24, 31.6], [-7.28, 0.3, 30.88], [-4.63, 6.58, 29.94], [-6.83, 6.14, 29.03], [-8.51, 1.2, 28.12], [-7.8, 4.79, 27.17], [-8.07, 7.03, 26.44], [-7.27, 0.31, 24.59], [-5.6, 5.24, 23.86], [-6.84, 6.13, 22.91], [-6.57, 3.89, 21.99], [-6.83, 6.14, 21.07], [-8.05, 7.04, 20.21], [-7.78, 4.85, 19.32], [-5.07, 0.75, 31.6], [-5.34, 3.0, 30.88], [-4.11, 2.1, 29.94], [-6.31, 1.65, 29.03], [-6.57, 3.89, 28.12], [-7.27, 0.31, 27.17], [-7.54, 2.55, 26.44], [-5.34, 3.0, 24.59], [-5.07, 0.75, 23.86], [-6.3, 1.65, 22.92], [-4.65, 6.58, 22.0], [-6.32, 1.64, 21.1], [-7.53, 2.54, 20.2], [-7.29, 0.26, 19.21], [-10.0, 4.34, 31.6], [1.0, 6.58, 30.88], [-9.04, 5.69, 29.94], [0.03, 5.24, 29.03], [-1.64, 0.31, 28.12], [-0.94, 3.89, 27.17], [-1.2, 6.14, 26.44], [1.0, 6.59, 24.59], [-10.0, 4.34, 23.85], [0.03, 5.24, 22.9], [0.3, 3.01, 21.97], [0.04, 5.25, 21.07], [-1.21, 6.13, 20.24], [-0.86, 4.16, 19.14], [-8.07, 7.03, 31.6], [-9.74, 2.1, 30.88], [-8.51, 1.2, 29.94], [-10.71, 0.75, 29.03], [0.3, 3.0, 28.12], [1.0, 6.59, 27.17], [-0.67, 1.65, 26.44], [-9.74, 2.1, 24.59], [-8.06, 7.03, 23.86], [-10.71, 0.76, 22.91], [-9.03, 5.69, 21.98], [-10.72, 0.74, 21.11], [-0.69, 1.65, 20.23], [1.08, 6.58, 19.3], [-7.54, 2.55, 31.6], [-7.8, 4.79, 30.88], [-6.57, 3.89, 29.94], [-8.77, 3.45, 29.03], [-9.04, 5.69, 28.12], [-9.74, 2.1, 27.17], [-10.0, 4.34, 26.44], [-7.8, 4.79, 24.59], [-7.54, 2.55, 23.86], [-8.77, 3.45, 22.9], [-8.5, 1.21, 21.99], [-8.75, 3.48, 21.07], [-9.98, 4.37, 20.17], [-9.72, 2.08, 19.48], [-1.2, 6.14, 31.6], [-2.87, 1.2, 30.88], [-1.64, 0.3, 29.94], [-2.43, 7.03, 29.03], [-4.11, 2.1, 28.12], [-3.4, 5.69, 27.17], [-5.07, 0.75, 26.44], [-2.87, 1.2, 24.59], [-1.2, 6.13, 23.86], [-2.44, 7.03, 22.92], [-2.16, 4.79, 21.98], [-2.45, 7.02, 21.13], [-5.09, 0.76, 20.24], [-3.47, 5.78, 19.38], [-0.67, 1.65, 31.6], [-0.94, 3.89, 30.88], [0.3, 3.0, 29.94], [-1.9, 2.55, 29.03], [-2.17, 4.79, 28.12], [-2.87, 1.2, 27.17], [-3.14, 3.45, 26.44], [-0.93, 3.89, 24.59], [-0.67, 1.65, 23.85], [-1.9, 2.55, 22.9], [-1.64, 0.3, 21.98], [-1.9, 2.56, 21.06], [-3.08, 3.46, 20.17], [-2.97, 1.02, 19.33]], "relaxed_positions_A": [[-7.04, 4.76, 6.8], [-8.45, 5.93, 7.02], [-7.04, 7.17, 7.05], [-7.04, 3.2, 7.97], [-8.45, 6.18, 8.83], [-8.45, 0.24, 8.91], [-7.04, 1.49, 9.04], [-8.45, 4.53, 9.95], [-8.45, 0.39, 10.81], [-7.04, 1.63, 10.93], [-8.45, 2.88, 11.07], [-7.04, 5.93, 11.94], [-7.04, 1.77, 12.83], [-8.45, 3.03, 12.95], [-7.03, 4.28, 13.11], [-7.02, 0.11, 13.95], [-8.46, 3.16, 14.84], [-7.06, 4.43, 15.0], [-8.43, 5.7, 15.04], [-8.37, 1.36, 15.88], [-7.16, 4.6, 17.01], [-8.5, 5.93, 17.12], [-6.98, 7.08, 17.35], [-7.28, 2.58, 17.94], [-4.23, 4.76, 6.8], [-5.64, 5.93, 7.02], [-4.23, 7.17, 7.05], [-4.23, 3.2, 7.97], [-5.63, 6.18, 8.83], [-5.64, 0.24, 8.91], [-4.23, 1.49, 9.04], [-5.63, 4.53, 9.95], [-5.63, 0.39, 10.81], [-4.23, 1.63, 10.93], [-5.63, 2.88, 11.07], [-4.23, 5.93, 11.94], [-4.23, 1.78, 12.83], [-5.64, 3.02, 12.98], [-4.24, 4.28, 13.08], [-4.24, 0.13, 13.94], [-5.63, 3.15, 14.9], [-4.24, 4.45, 14.97], [-5.66, 5.68, 15.12], [-5.61, 1.5, 16.15], [-4.24, 4.63, 16.82], [-5.68, 5.79, 17.12], [-4.34, 7.06, 17.49], [-3.23, 3.23, 17.97], [-1.41, 4.76, 6.8], [-2.82, 5.93, 7.02], [-1.41, 7.17, 7.05], [-1.41, 3.2, 7.97], [-2.82, 6.18, 8.83], [-2.82, 0.24, 8.91], [-1.41, 1.49, 9.04], [-2.82, 4.53, 9.95], [-2.82, 0.39, 10.81], [-1.41, 1.63, 10.93], [-2.82, 2.88, 11.07], [-1.41, 5.93, 11.94], [-1.42, 1.8, 12.81], [-2.83, 3.04, 12.96], [-1.42, 4.29, 13.09], [-1.46, 0.13, 13.88], [-2.83, 3.17, 14.85], [-1.42, 4.45, 14.96], [-2.82, 5.69, 15.06], [-2.84, 1.5, 16.01], [-1.39, 4.63, 16.97], [-2.83, 5.91, 17.12], [-2.89, 0.03, 17.42], [-0.84, 1.89, 18.12], [-9.86, 4.76, 6.8], [-0.0, 5.93, 7.02], [-9.86, 7.17, 7.05], [-9.86, 3.2, 7.97], [-0.0, 6.18, 8.83], [-0.0, 0.24, 8.91], [-9.86, 1.49, 9.04], [-0.0, 4.53, 9.95], [0.0, 0.39, 10.81], [-9.86, 1.63, 10.93], [0.0, 2.88, 11.07], [-9.86, 5.93, 11.94], [-9.86, 1.79, 12.81], [-0.0, 3.04, 12.94], [-9.85, 4.28, 13.06], [-9.83, 0.11, 13.87], [-0.01, 3.19, 14.81], [-9.87, 4.5, 14.92], [-0.05, 5.72, 15.03], [-0.03, 1.39, 15.73], [-9.9, 4.8, 16.77], [-0.05, 5.91, 17.09], [1.34, 7.11, 17.25], [-9.86, 2.87, 17.24], [-3.12, 3.43, 31.66], [-3.39, 5.67, 30.94], [-2.15, 4.77, 30.0], [-4.35, 4.32, 29.09], [-4.62, 6.57, 28.18], [-5.32, 2.98, 27.23], [-5.58, 5.22, 26.5], [-3.38, 5.67, 24.65], [-3.11, 3.43, 23.91], [-4.35, 4.32, 22.95], [-4.08, 2.09, 22.04], [-4.34, 4.31, 21.11], [-5.6, 5.17, 20.23], [-5.28, 2.92, 19.49], [-5.59, 5.22, 31.66], [-7.26, 0.29, 30.94], [-4.62, 6.57, 30.0], [-6.82, 6.12, 29.09], [-8.49, 1.18, 28.18], [-7.79, 4.77, 27.23], [-8.05, 7.02, 26.5], [-7.26, 0.29, 24.65], [-5.59, 5.22, 23.9], [-6.82, 6.12, 22.94], [-6.56, 3.87, 22.04], [-6.81, 6.12, 21.08], [-8.02, 7.05, 20.23], [-7.74, 4.84, 19.29], [-5.06, 0.74, 31.66], [-5.32, 2.98, 30.94], [-4.09, 2.08, 30.0], [-6.29, 1.63, 29.09], [-6.56, 3.88, 28.18], [-7.26, 0.29, 27.23], [-7.52, 2.53, 26.5], [-5.32, 2.98, 24.65], [-5.06, 0.73, 23.91], [-6.29, 1.63, 22.96], [-4.63, 6.56, 22.04], [-6.31, 1.62, 21.13], [-7.51, 2.53, 20.22], [-7.26, 0.22, 19.19], [-9.99, 4.32, 31.66], [1.02, 6.57, 30.94], [-9.02, 5.67, 30.0], [0.05, 5.22, 29.09], [-1.63, 0.29, 28.18], [-0.92, 3.88, 27.23], [-1.18, 6.12, 26.5], [1.02, 6.57, 24.65], [-9.98, 4.33, 23.9], [0.05, 5.22, 22.95], [0.3, 2.98, 22.0], [0.06, 5.22, 21.09], [-1.19, 6.12, 20.28], [-0.86, 4.28, 19.0], [-8.05, 7.02, 31.66], [-9.72, 2.08, 30.94], [-8.49, 1.18, 30.0], [-10.69, 0.74, 29.09], [0.31, 2.98, 28.18], [1.02, 6.57, 27.23], [-0.66, 1.63, 26.5], [-9.72, 2.08, 24.65], [-8.05, 7.01, 23.9], [-10.69, 0.74, 22.95], [-9.01, 5.67, 22.01], [-10.7, 0.73, 21.13], [-0.69, 1.62, 20.24], [1.1, 6.58, 19.3], [-7.52, 2.53, 31.66], [-7.79, 4.77, 30.94], [-6.56, 3.87, 30.0], [-8.76, 3.43, 29.09], [-9.02, 5.67, 28.18], [-9.72, 2.08, 27.23], [-9.99, 4.32, 26.5], [-7.78, 4.77, 24.65], [-7.52, 2.53, 23.91], [-8.75, 3.43, 22.94], [-8.47, 1.18, 22.03], [-8.73, 3.47, 21.08], [-9.98, 4.34, 20.19], [-9.7, 2.08, 19.47], [-1.18, 6.12, 31.66], [-2.86, 1.18, 30.94], [-1.63, 0.29, 30.0], [-2.42, 7.02, 29.09], [-4.09, 2.08, 28.18], [-3.38, 5.67, 27.23], [-5.06, 0.74, 26.5], [-2.86, 1.18, 24.65], [-1.18, 6.12, 23.91], [-2.42, 7.01, 22.96], [-2.15, 4.76, 22.02], [-2.43, 7.01, 21.15], [-5.08, 0.74, 20.27], [-3.45, 5.74, 19.41], [-0.66, 1.63, 31.66], [-0.92, 3.87, 30.94], [0.31, 2.98, 30.0], [-1.89, 2.53, 29.09], [-2.15, 4.77, 28.18], [-2.86, 1.18, 27.23], [-3.12, 3.43, 26.5], [-0.92, 3.88, 24.65], [-0.66, 1.64, 23.9], [-1.88, 2.53, 22.94], [-1.62, 0.28, 22.03], [-1.89, 2.52, 21.1], [-3.06, 3.43, 20.2], [-2.96, 1.01, 19.33]], "largest_force_eV_per_A": 0.036}, "run_times": ["structure search with the learned potential PET-MAD and D3 (208 atoms): 574 s on 16 vCPUs (AMD EPYC).", "r²SCAN+rVV10 relaxation of a slab in our DFT code, 5 runs (96 to 208 atoms): 115 to 1,113 s each on 16 vCPUs (Intel Xeon).", "r²SCAN+rVV10 single point of a slab in our DFT code, 2 runs (208 atoms): 318 to 793 s each on 60 vCPUs (AMD EPYC, Intel Xeon).", "r²SCAN+rVV10 single point of a slab in our DFT code, 3 runs (96 to 112 atoms): 154 to 268 s each on 16 vCPUs (Intel Xeon)."]}